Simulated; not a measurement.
{"material": "amorphous Zn₀.₆Sc₀.₄O₁.₂ on SiGe₃", "family": "amorphous insulators on silicon, germanium and other cubic channels", "design": {"channel": "SiGe3", "host": "Zn", "guest": "Sc", "share": 0.4, "nitrogen": 0}, "what": "one periodic stack of amorphous Zn₀.₆Sc₀.₄O₁.₂ and SiGe₃(001), with two interfaces", "formula": "Sc26Zn39Ge64O94Si24", "method": "A stack is periodic, with two abrupt interfaces on SiGe₃(001), and has no native oxide, interlayer, hydrogen or fixed charge. The insulator has just enough extra anions to take the electrons of the faces' cut bonds. The channel is an unstrained, ordered cell of eight atoms, and not a random alloy. The insulator was melted and quenched between the faces by the learned potential PET-MAD, with every mass set to 25 u, under restraints that keep the channel whole, its back bonds free of anions, the anions apart and the film unpolarised. Then r²SCAN relaxed it for up to about eight steps at one k-point, with the channel's inner planes held, and lined up the two sides by the potentials at their atoms. The insulator's edges are medians over 6 cells of the glass alone, which PET-MAD quenched and r²SCAN relaxed. They are from PBE0 with 1/ε∞ of exact exchange, in one snapshot of PET-MAD's zero-point and 300 K vibrations. The channel's edges are HSE06's at r²SCAN's lattice, with the valence edge raised as spin–orbit coupling raises r²SCAN's. The code is our DFT code, but for the channel's lattice and spin–orbit shift and the glass's ε∞, which are VASP's.", "check_against_measurements": {"summary": "This method failed its check, against internal photoemission from one group on 12 channels and photoemission from seven groups on silicon. Between channels, a change in the insulator's conduction edge over the channel's valence edge was 0.68 eV off (root mean square), where 0.5 was allowed and predicting no change gives 0.70. A change of insulator was 0.69 eV off for electrons, against 0.64, and 0.87 for holes, against 0.92. Without silica, both were about twice as far off as predicting no change. Against internal photoemission, the conduction edges of insulators other than silica lay 0.5 eV too low on silicon, on average, and 0.5 eV too high on germanium. Barriers for holes were 0.7 eV too high on average, and Al₂O₃'s and HfO₂'s on silicon 0.9 to 2.3 eV too high. Nine of the alloy channels weren't compared, SiGe among them. The channel's gap, which the barrier for electrons subtracts, is unchecked, as are the density, the permittivity and the bonds.", "properties": {}}, "caveats": ["The potential feels no long-range field, and it sets where the ions near the interface end up, and so the interface's dipole. Melting eight pairs again in r²SCAN moved their mean barriers by up to 0.7 eV, and the standard errors leave that out.", "A stack has a gap if r²SCAN gives it over 0.3 eV at its one k-point. The others are averaged in, and the mean is unsound if they are the majority.", "By our own rule, a cell is partly crystallised if its cations' strongest Bragg peak is over half a perfect crystal's. Glassy ones have 0.15 to 0.4 of it, and some lie between.", "The hybrid's gaps of these glasses can miss those of real films by about 2 eV either way. Silica's is 9.9 eV against a measured 8.9 (Afanas'ev and Stesmans, 2000)."], "this_stack": {"electron_barrier_ev": 0.68, "hole_barrier_ev": 2.879, "r2scan_gap_at_one_k_point_ev": 0.557}, "mean_of_all_stacks": {"electron_barrier_ev": 1.097, "hole_barrier_ev": 2.464, "percent_with_a_gap": 100.0}, "partly_crystallised": false, "strongest_bragg_peak_of_the_cations": 0.269, "mean_atom_of_the_channel_faces": {"bonds_to_insulator_anions": 2.0, "bonds_to_insulator_cations": 0.0, "bonds_along_the_face": 0.0, "share_with_under_four_bonds": 0.062}, "largest_force_left_ev_angstrom": 0.69, "quench_ps": 15.3, "structure_from_learned_potential": {"lattice_angstrom": [[11.229, 0.0, 0.0], [0.0, 11.229, 0.0], [0.0, 0.0, 32.276]], "sites_fractional": [["Ge", 0.0094, 0.0177, 0.4322], ["Ge", 0.2291, 0.2291, 0.4328], ["Ge", 0.9689, 0.4884, 0.4363], ["Ge", 0.2708, 0.7643, 0.4344], ["Ge", 0.4961, 0.9862, 0.4448], ["Ge", 0.7507, 0.2693, 0.4328], ["Ge", 0.5188, 0.5026, 0.4314], ["Ge", 0.7133, 0.7343, 0.43], ["Ge", 0.378, 0.1147, 0.3931], ["Ge", 0.3699, 0.6152, 0.3912], ["Ge", 0.8649, 0.1249, 0.3907], ["Ge", 0.8656, 0.6263, 0.3902], ["Si", 0.1181, 0.3769, 0.3933], ["Si", 0.1257, 0.8749, 0.3916], ["Si", 0.6267, 0.3767, 0.3851], ["Si", 0.6116, 0.881, 0.3889], ["Si", 0.2485, 0.9979, 0.3487], ["Si", 0.2428, 0.4948, 0.3493], ["Si", 0.7449, 0.996, 0.3485], ["Si", 0.7505, 0.5002, 0.346], ["Ge", 0.9974, 0.2511, 0.3489], ["Ge", 0.0002, 0.7501, 0.3493], ["Ge", 0.4961, 0.2467, 0.3485], ["Ge", 0.4949, 0.7469, 0.3479], ["Ge", 0.1264, 0.1236, 0.3044], ["Ge", 0.3736, 0.3764, 0.3044], ["Ge", 0.1264, 0.6236, 0.3044], ["Ge", 0.3736, 0.8764, 0.3044], ["Ge", 0.6264, 0.1236, 0.3044], ["Ge", 0.8736, 0.3764, 0.3044], ["Ge", 0.6264, 0.6236, 0.3044], ["Ge", 0.8736, 0.8764, 0.3044], ["Ge", 0.0014, 0.9986, 0.26], ["Ge", 0.2486, 0.2514, 0.26], ["Ge", 0.0014, 0.4986, 0.26], ["Ge", 0.2486, 0.7514, 0.26], ["Ge", 0.5014, 0.9986, 0.26], ["Ge", 0.7486, 0.2514, 0.26], ["Ge", 0.5014, 0.4986, 0.26], ["Ge", 0.7486, 0.7514, 0.26], ["Ge", 0.3736, 0.1236, 0.2165], ["Ge", 0.3736, 0.6236, 0.2165], ["Ge", 0.8736, 0.1236, 0.2165], ["Ge", 0.8736, 0.6236, 0.2165], ["Si", 0.1264, 0.3764, 0.2165], ["Si", 0.1264, 0.8764, 0.2165], ["Si", 0.6264, 0.3764, 0.2165], ["Si", 0.6264, 0.8764, 0.2165], ["Si", 0.2486, 0.9986, 0.174], ["Si", 0.2486, 0.4986, 0.174], ["Si", 0.7486, 0.9986, 0.174], ["Si", 0.7486, 0.4986, 0.174], ["Ge", 0.0014, 0.2514, 0.1739], ["Ge", 0.0014, 0.7514, 0.1739], ["Ge", 0.5014, 0.2514, 0.1739], ["Ge", 0.5014, 0.7514, 0.1739], ["Ge", 0.1264, 0.1236, 0.1305], ["Ge", 0.3736, 0.3764, 0.1305], ["Ge", 0.1264, 0.6236, 0.1305], ["Ge", 0.3736, 0.8764, 0.1305], ["Ge", 0.6264, 0.1236, 0.1305], ["Ge", 0.8736, 0.3764, 0.1305], ["Ge", 0.6264, 0.6236, 0.1305], ["Ge", 0.8736, 0.8764, 0.1305], ["Ge", 0.0041, 0.0007, 0.0813], ["Ge", 0.2576, 0.249, 0.0836], ["Ge", 0.0039, 0.4947, 0.0856], ["Ge", 0.25, 0.758, 0.0835], ["Ge", 0.5017, 0.9978, 0.081], ["Ge", 0.7572, 0.2523, 0.0842], ["Ge", 0.5029, 0.4967, 0.0843], ["Ge", 0.7485, 0.7553, 0.0846], ["Ge", 0.3866, 0.1365, 0.0336], ["Ge", 0.3814, 0.6324, 0.0416], ["Ge", 0.8857, 0.1357, 0.0361], ["Ge", 0.8731, 0.6201, 0.044], ["Si", 0.1439, 0.3849, 0.0423], ["Si", 0.1286, 0.8785, 0.0345], ["Si", 0.643, 0.3844, 0.0408], ["Si", 0.6398, 0.8851, 0.0366], ["Si", 0.2581, 0.0706, 0.9782], ["Si", 0.2412, 0.5288, 0.0006], ["Si", 0.751, 0.0252, 0.9932], ["Si", 0.7425, 0.5232, 0.9967], ["Ge", 0.0396, 0.2646, 0.992], ["Ge", 0.013, 0.7218, 0.0005], ["Ge", 0.5544, 0.24, 0.9948], ["Ge", 0.5355, 0.7269, 0.9967], ["Zn", 0.5954, 0.7386, 0.8959], ["O", 0.5961, 0.6965, 0.5936], ["Zn", 0.4102, 0.8923, 0.9199], ["O", 0.9534, 0.986, 0.4816], ["O", 0.6069, 0.9354, 0.6187], ["Zn", 0.553, 0.4598, 0.7569], ["O", 0.4809, 0.4162, 0.4744], ["O", 0.0817, 0.7082, 0.6583], ["O", 0.4835, 0.7522, 0.9434], ["Sc", 0.3395, 0.3106, 0.7529], ["O", 0.1591, 0.4362, 0.72], ["Sc", 0.2561, 0.5194, 0.5938], ["Zn", 0.5643, 0.482, 0.8503], ["O", 0.9851, 0.9274, 0.624], ["Zn", 0.0848, 0.665, 0.5126], ["Sc", 0.0583, 0.7664, 0.595], ["O", 0.6253, 0.2245, 0.578], ["Sc", 0.0817, 0.6889, 0.8483], ["Zn", 0.313, 0.6395, 0.9134], ["O", 0.8109, 0.9851, 0.8086], ["Sc", 0.6531, 0.9516, 0.8411], ["O", 0.5493, 0.312, 0.9433], ["Sc", 0.4393, 0.8036, 0.7355], ["O", 0.8542, 0.3828, 0.4522], ["Sc", 0.4493, 0.2725, 0.61], ["O", 0.4615, 0.1642, 0.7449], ["O", 0.9539, 0.7114, 0.9488], ["O", 0.2145, 0.8731, 0.6112], ["O", 0.1391, 0.9668, 0.6967], ["Zn", 0.5417, 0.79, 0.6454], ["O", 0.9582, 0.2346, 0.7288], ["O", 0.1256, 0.0954, 0.8762], ["O", 0.7693, 0.8589, 0.5631], ["Sc", 0.175, 0.3417, 0.6668], ["O", 0.9277, 0.6377, 0.5907], ["O", 0.2645, 0.7218, 0.7256], ["O", 0.2798, 0.4416, 0.7969], ["O", 0.1831, 0.2303, 0.7763], ["Zn", 0.8346, 0.4497, 0.5148], ["O", 0.3159, 0.375, 0.632], ["O", 0.7324, 0.2813, 0.6921], ["O", 0.6942, 0.4973, 0.7315], ["Zn", 0.9557, 0.911, 0.8271], ["O", 0.9773, 0.5487, 0.4874], ["O", 0.9234, 0.5531, 0.7078], ["O", 0.2971, 0.2974, 0.8905], ["O", 0.909, 0.3219, 0.5448], ["Sc", 0.5806, 0.307, 0.521], ["Zn", 0.5936, 0.2237, 0.7161], ["O", 0.6747, 0.2259, 0.4767], ["O", 0.9251, 0.7386, 0.8189], ["O", 0.9255, 0.5653, 0.8771], ["Sc", 0.3835, 0.0748, 0.6843], ["O", 0.3259, 0.0929, 0.6232], ["O", 0.9106, 0.4545, 0.7879], ["O", 0.0692, 0.1861, 0.6564], ["O", 0.5596, 0.7127, 0.6985], ["O", 0.3301, 0.0375, 0.8355], ["Zn", 0.2789, 0.4527, 0.8564], ["O", 0.6532, 0.1229, 0.9759], ["O", 0.3951, 0.5535, 0.5498], ["Sc", 0.1646, 0.8691, 0.7559], ["Zn", 0.756, 0.892, 0.7544], ["O", 0.8542, 0.9973, 0.7185], ["O", 0.5186, 0.1722, 0.6614], ["Sc", 0.8763, 0.1059, 0.7675], ["O", 0.1238, 0.1174, 0.4479], ["Zn", 0.8654, 0.8515, 0.5132], ["Sc", 0.9275, 0.6371, 0.7686], ["O", 0.4278, 0.8614, 0.5487], ["Zn", 0.0385, 0.38, 0.5733], ["Sc", 0.728, 0.6527, 0.6993], ["O", 0.0509, 0.3377, 0.8467], ["O", 0.8093, 0.4644, 0.9563], ["O", 0.0165, 0.8549, 0.8798], ["O", 0.7233, 0.3703, 0.8644], ["O", 0.2347, 0.7055, 0.4833], ["O", 0.4299, 0.7027, 0.7903], ["Zn", 0.8833, 0.8515, 0.9207], ["Zn", 0.0657, 0.9936, 0.5263], ["O", 0.1221, 0.6033, 0.9831], ["O", 0.3335, 0.0404, 0.9351], ["O", 0.674, 0.4517, 0.5368], ["Zn", 0.6111, 0.7133, 0.7953], ["Sc", 0.2602, 0.7719, 0.6618], ["O", 0.0257, 0.8239, 0.5346], ["Zn", 0.4599, 0.0605, 0.7924], ["Sc", 0.8217, 0.3755, 0.7419], ["O", 0.3416, 0.9329, 0.7639], ["Zn", 0.3539, 0.1377, 0.8823], ["Zn", 0.3638, 0.953, 0.5916], ["Zn", 0.1604, 0.9352, 0.8931], ["O", 0.0288, 0.3519, 0.9434], ["O", 0.1943, 0.3961, 0.5504], ["O", 0.2783, 0.8061, 0.8909], ["Sc", 0.1184, 0.2603, 0.8972], ["O", 0.3119, 0.5013, 0.9579], ["Sc", 0.3551, 0.8492, 0.8287], ["Zn", 0.4105, 0.3954, 0.9266], ["Zn", 0.694, 0.4048, 0.6509], ["O", 0.0196, 0.7705, 0.7375], ["O", 0.6176, 0.617, 0.4476], ["O", 0.4338, 0.4226, 0.7171], ["Sc", 0.0061, 0.5371, 0.93], ["O", 0.7536, 0.5645, 0.6457], ["O", 0.8291, 0.9659, 0.9581], ["O", 0.5433, 0.4281, 0.6237], ["Zn", 0.3364, 0.7178, 0.5383], ["Zn", 0.2373, 0.2261, 0.5396], ["Sc", 0.0976, 0.402, 0.787], ["Zn", 0.5943, 0.8478, 0.5609], ["Zn", 0.3421, 0.422, 0.5126], ["Zn", 0.7649, 0.6768, 0.597], ["O", 0.4235, 0.5228, 0.8831], ["Sc", 0.9703, 0.8602, 0.6867], ["O", 0.6438, 0.6178, 0.9781], ["O", 0.8696, 0.3561, 0.632], ["O", 0.2664, 0.2074, 0.7014], ["O", 0.7551, 0.237, 0.7757], ["O", 0.101, 0.5883, 0.7928], ["O", 0.1873, 0.8021, 0.8135], ["O", 0.5039, 0.8703, 0.8667], ["Zn", 0.1694, 0.1053, 0.8179], ["O", 0.7446, 0.8314, 0.883], ["O", 0.1786, 0.6601, 0.5647], ["Zn", 0.8877, 0.4143, 0.8476], ["O", 0.8106, 0.7989, 0.6644], ["O", 0.8056, 0.1088, 0.6227], ["O", 0.3841, 0.8681, 0.4436], ["Zn", 0.7935, 0.2662, 0.5827], ["O", 0.3413, 0.6307, 0.6394], ["Zn", 0.4289, 0.5022, 0.6649], ["Zn", 0.6284, 0.104, 0.6224], ["Zn", 0.81, 0.6815, 0.8597], ["O", 0.4018, 0.8893, 0.677], ["Zn", 0.5571, 0.5372, 0.5736], ["Sc", 0.1148, 0.135, 0.7247], ["O", 0.2634, 0.284, 0.4813], ["Sc", 0.1376, 0.0393, 0.6233], ["O", 0.1469, 0.0944, 0.5614], ["O", 0.1567, 0.1694, 0.9642], ["O", 0.7553, 0.8, 0.4751], ["O", 0.0931, 0.4557, 0.6256], ["Zn", 0.6485, 0.2566, 0.8231], ["Sc", 0.7983, 0.927, 0.6192], ["Sc", 0.9351, 0.535, 0.6436], ["O", 0.5752, 0.108, 0.8371], ["O", 0.645, 0.6345, 0.8474], ["O", 0.1933, 0.9464, 0.9935], ["O", 0.5902, 0.8921, 0.7811], ["Sc", 0.8873, 0.2072, 0.6661], ["O", 0.7581, 0.7206, 0.7583], ["O", 0.1628, 0.5665, 0.8886], ["Zn", 0.1077, 0.603, 0.7091], ["Zn", 0.7031, 0.3708, 0.9227], ["Zn", 0.2779, 0.6119, 0.7786], ["O", 0.5246, 0.3743, 0.8055], ["O", 0.0551, 0.0204, 0.7793], ["O", 0.4128, 0.277, 0.5483]]}, "structure_after_r2scan": {"lattice_angstrom": [[11.229, 0.0, 0.0], [0.0, 11.229, 0.0], [0.0, 0.0, 32.276]], "sites_fractional": [["Ge", 0.0078, 0.0118, 0.4307], ["Ge", 0.2182, 0.2231, 0.4321], ["Ge", 0.9634, 0.4853, 0.4356], ["Ge", 0.2678, 0.7652, 0.4359], ["Ge", 0.4869, 0.9828, 0.4485], ["Ge", 0.7468, 0.2644, 0.4314], ["Ge", 0.5151, 0.497, 0.4321], ["Ge", 0.7031, 0.7306, 0.4334], ["Ge", 0.3749, 0.1113, 0.3951], ["Ge", 0.3677, 0.6158, 0.3929], ["Ge", 0.8625, 0.1204, 0.3907], ["Ge", 0.8606, 0.6291, 0.392], ["Si", 0.1139, 0.3743, 0.3932], ["Si", 0.1266, 0.8731, 0.3912], ["Si", 0.6224, 0.3735, 0.3853], ["Si", 0.6053, 0.8801, 0.3923], ["Si", 0.2492, 0.9985, 0.3486], ["Si", 0.2422, 0.4945, 0.3495], ["Si", 0.7399, 0.9906, 0.3488], ["Si", 0.7485, 0.4993, 0.3466], ["Ge", 0.9943, 0.2489, 0.3483], ["Ge", 0.9988, 0.7485, 0.3491], ["Ge", 0.4921, 0.2429, 0.3483], ["Ge", 0.4956, 0.7467, 0.3485], ["Ge", 0.1264, 0.1236, 0.3044], ["Ge", 0.3736, 0.3764, 0.3044], ["Ge", 0.1264, 0.6236, 0.3044], ["Ge", 0.3736, 0.8764, 0.3044], ["Ge", 0.6264, 0.1236, 0.3044], ["Ge", 0.8736, 0.3764, 0.3044], ["Ge", 0.6264, 0.6236, 0.3044], ["Ge", 0.8736, 0.8764, 0.3044], ["Ge", 0.0014, 0.9986, 0.26], ["Ge", 0.2486, 0.2514, 0.26], ["Ge", 0.0014, 0.4986, 0.26], ["Ge", 0.2486, 0.7514, 0.26], ["Ge", 0.5014, 0.9986, 0.26], ["Ge", 0.7486, 0.2514, 0.26], ["Ge", 0.5014, 0.4986, 0.26], ["Ge", 0.7486, 0.7514, 0.26], ["Ge", 0.3736, 0.1236, 0.2165], ["Ge", 0.3736, 0.6236, 0.2165], ["Ge", 0.8736, 0.1236, 0.2165], ["Ge", 0.8736, 0.6236, 0.2165], ["Si", 0.1264, 0.3764, 0.2165], ["Si", 0.1264, 0.8764, 0.2165], ["Si", 0.6264, 0.3764, 0.2165], ["Si", 0.6264, 0.8764, 0.2165], ["Si", 0.2486, 0.9986, 0.174], ["Si", 0.2486, 0.4986, 0.174], ["Si", 0.7486, 0.9986, 0.174], ["Si", 0.7486, 0.4986, 0.174], ["Ge", 0.0014, 0.2514, 0.1739], ["Ge", 0.0014, 0.7514, 0.1739], ["Ge", 0.5014, 0.2514, 0.1739], ["Ge", 0.5014, 0.7514, 0.1739], ["Ge", 0.1264, 0.1236, 0.1305], ["Ge", 0.3736, 0.3764, 0.1305], ["Ge", 0.1264, 0.6236, 0.1305], ["Ge", 0.3736, 0.8764, 0.1305], ["Ge", 0.6264, 0.1236, 0.1305], ["Ge", 0.8736, 0.3764, 0.1305], ["Ge", 0.6264, 0.6236, 0.1305], ["Ge", 0.8736, 0.8764, 0.1305], ["Ge", 0.0021, 0.0016, 0.083], ["Ge", 0.2566, 0.2484, 0.0855], ["Ge", 0.0026, 0.495, 0.0875], ["Ge", 0.2482, 0.7564, 0.0849], ["Ge", 0.5013, 0.9972, 0.083], ["Ge", 0.7575, 0.2505, 0.0859], ["Ge", 0.499, 0.4983, 0.0859], ["Ge", 0.7476, 0.7545, 0.0866], ["Ge", 0.3821, 0.1322, 0.0368], ["Ge", 0.3763, 0.6308, 0.0422], ["Ge", 0.8842, 0.1346, 0.0374], ["Ge", 0.8692, 0.6176, 0.047], ["Si", 0.1397, 0.3824, 0.0452], ["Si", 0.1215, 0.8739, 0.0379], ["Si", 0.6358, 0.38, 0.0451], ["Si", 0.6378, 0.8832, 0.0397], ["Si", 0.2541, 0.0641, 0.9828], ["Si", 0.2316, 0.526, 0.0031], ["Si", 0.7462, 0.0237, 0.9968], ["Si", 0.7344, 0.5175, 0.0025], ["Ge", 0.0373, 0.2615, 0.9959], ["Ge", 0.0049, 0.7211, 0.0037], ["Ge", 0.5461, 0.2375, 0.0002], ["Ge", 0.5327, 0.7291, 0.0005], ["Zn", 0.5826, 0.739, 0.898], ["O", 0.5771, 0.6769, 0.5952], ["Zn", 0.3948, 0.8818, 0.9219], ["O", 0.9469, 0.963, 0.4782], ["O", 0.5858, 0.9152, 0.621], ["Zn", 0.5258, 0.4443, 0.7642], ["O", 0.4761, 0.411, 0.4764], ["O", 0.0652, 0.694, 0.6614], ["O", 0.4879, 0.7594, 0.9482], ["Sc", 0.2989, 0.2988, 0.7454], ["O", 0.1541, 0.4146, 0.7174], ["Sc", 0.2399, 0.5073, 0.5937], ["Zn", 0.5694, 0.4791, 0.8575], ["O", 0.965, 0.9078, 0.6272], ["Zn", 0.0717, 0.6603, 0.5115], ["Sc", 0.0393, 0.7509, 0.5961], ["O", 0.6062, 0.2106, 0.5784], ["Sc", 0.0638, 0.6751, 0.8504], ["Zn", 0.2855, 0.6191, 0.9107], ["O", 0.792, 0.9725, 0.811], ["Sc", 0.633, 0.9403, 0.8398], ["O", 0.5357, 0.3115, 0.9498], ["Sc", 0.4237, 0.7902, 0.737], ["O", 0.848, 0.3794, 0.4515], ["Sc", 0.4314, 0.2576, 0.6074], ["O", 0.4286, 0.1566, 0.7446], ["O", 0.9393, 0.7104, 0.9533], ["O", 0.1927, 0.8598, 0.614], ["O", 0.1187, 0.9487, 0.7021], ["Zn", 0.5193, 0.7695, 0.6456], ["O", 0.9327, 0.2211, 0.7303], ["O", 0.1233, 0.0905, 0.8812], ["O", 0.7547, 0.8352, 0.5669], ["Sc", 0.15, 0.3199, 0.6625], ["O", 0.9074, 0.6234, 0.5946], ["O", 0.2491, 0.7086, 0.7284], ["O", 0.2653, 0.4253, 0.7935], ["O", 0.1557, 0.2166, 0.777], ["Zn", 0.8188, 0.4386, 0.5099], ["O", 0.2979, 0.3594, 0.6331], ["O", 0.7051, 0.277, 0.6971], ["O", 0.6732, 0.4923, 0.7441], ["Zn", 0.9392, 0.8957, 0.8259], ["O", 0.9677, 0.5412, 0.488], ["O", 0.9084, 0.5308, 0.7102], ["O", 0.2908, 0.2875, 0.8909], ["O", 0.8908, 0.319, 0.5446], ["Sc", 0.5633, 0.2923, 0.5179], ["Zn", 0.5459, 0.2381, 0.7107], ["O", 0.6744, 0.2247, 0.4771], ["O", 0.9102, 0.7225, 0.8211], ["O", 0.8956, 0.5532, 0.8821], ["Sc", 0.3603, 0.0593, 0.682], ["O", 0.2982, 0.0764, 0.6232], ["O", 0.8977, 0.4422, 0.791], ["O", 0.0398, 0.1639, 0.6574], ["O", 0.5393, 0.6971, 0.7], ["O", 0.3105, 0.0238, 0.8374], ["Zn", 0.3311, 0.4077, 0.8463], ["O", 0.6459, 0.122, 0.982], ["O", 0.3771, 0.54, 0.5505], ["Sc", 0.1486, 0.8529, 0.7582], ["Zn", 0.7376, 0.8807, 0.7539], ["O", 0.8425, 0.9849, 0.7228], ["O", 0.4947, 0.1572, 0.6594], ["Sc", 0.858, 0.0958, 0.7713], ["O", 0.1163, 0.1116, 0.452], ["Zn", 0.8518, 0.8387, 0.5148], ["Sc", 0.9123, 0.6226, 0.7695], ["O", 0.4115, 0.8422, 0.5522], ["Zn", 0.0236, 0.3763, 0.569], ["Sc", 0.7063, 0.6379, 0.7025], ["O", 0.03, 0.3266, 0.8507], ["O", 0.7974, 0.4551, 0.9624], ["O", 0.9986, 0.8472, 0.8807], ["O", 0.705, 0.3593, 0.8703], ["O", 0.2216, 0.6976, 0.4835], ["O", 0.4148, 0.6842, 0.7923], ["Zn", 0.8694, 0.8494, 0.9223], ["Zn", 0.0566, 0.9806, 0.5217], ["O", 0.1113, 0.6009, 0.9887], ["O", 0.3291, 0.0336, 0.9402], ["O", 0.6648, 0.4297, 0.5418], ["Zn", 0.5976, 0.6936, 0.7944], ["Sc", 0.2413, 0.7575, 0.6637], ["O", 0.0102, 0.8144, 0.5373], ["Zn", 0.4325, 0.0563, 0.7922], ["Sc", 0.7994, 0.3637, 0.7453], ["O", 0.3264, 0.9146, 0.7684], ["Zn", 0.3237, 0.119, 0.8853], ["Zn", 0.3363, 0.9399, 0.5896], ["Zn", 0.146, 0.9209, 0.8908], ["O", 0.0198, 0.344, 0.9476], ["O", 0.1828, 0.3787, 0.553], ["O", 0.2657, 0.7944, 0.8949], ["Sc", 0.1091, 0.2595, 0.8995], ["O", 0.2942, 0.4919, 0.9598], ["Sc", 0.343, 0.835, 0.8293], ["Zn", 0.3946, 0.3859, 0.9296], ["Zn", 0.6716, 0.39, 0.6511], ["O", 0.0051, 0.7541, 0.7408], ["O", 0.6177, 0.6042, 0.4507], ["O", 0.4353, 0.3939, 0.7168], ["Sc", 0.9857, 0.5347, 0.9335], ["O", 0.7312, 0.5502, 0.6497], ["O", 0.8209, 0.9661, 0.9606], ["O", 0.5229, 0.4118, 0.6238], ["Zn", 0.3204, 0.7045, 0.5357], ["Zn", 0.2223, 0.2109, 0.5357], ["Sc", 0.0775, 0.3866, 0.7923], ["Zn", 0.5792, 0.83, 0.5617], ["Zn", 0.3284, 0.4122, 0.5113], ["Zn", 0.7447, 0.6585, 0.5955], ["O", 0.4118, 0.5123, 0.8863], ["Sc", 0.9551, 0.8433, 0.6893], ["O", 0.6372, 0.6142, 0.9854], ["O", 0.8408, 0.3405, 0.6325], ["O", 0.2366, 0.1877, 0.6996], ["O", 0.7487, 0.2328, 0.785], ["O", 0.0877, 0.5715, 0.7963], ["O", 0.1731, 0.7878, 0.8175], ["O", 0.4863, 0.8623, 0.8687], ["Zn", 0.1522, 0.0919, 0.8193], ["O", 0.73, 0.8288, 0.8856], ["O", 0.1606, 0.6467, 0.566], ["Zn", 0.8669, 0.4065, 0.8499], ["O", 0.7914, 0.7844, 0.6715], ["O", 0.7776, 0.0818, 0.6314], ["O", 0.3745, 0.8651, 0.4552], ["Zn", 0.759, 0.2889, 0.5789], ["O", 0.3216, 0.6135, 0.6425], ["Zn", 0.4092, 0.4813, 0.6653], ["Zn", 0.6082, 0.0852, 0.62], ["Zn", 0.7943, 0.6788, 0.8621], ["O", 0.3809, 0.8756, 0.6804], ["Zn", 0.5386, 0.5208, 0.5729], ["Sc", 0.086, 0.1175, 0.7233], ["O", 0.25, 0.2827, 0.4809], ["Sc", 0.1102, 0.0256, 0.6199], ["O", 0.1326, 0.0786, 0.5595], ["O", 0.1534, 0.1643, 0.9704], ["O", 0.7299, 0.7877, 0.482], ["O", 0.0703, 0.442, 0.6259], ["Zn", 0.6267, 0.2459, 0.8266], ["Sc", 0.7766, 0.9055, 0.6235], ["Sc", 0.9103, 0.515, 0.6445], ["O", 0.5537, 0.0953, 0.8356], ["O", 0.6297, 0.6342, 0.8502], ["O", 0.1903, 0.941, 0.9987], ["O", 0.5734, 0.8727, 0.7817], ["Sc", 0.8566, 0.1931, 0.6679], ["O", 0.7463, 0.7104, 0.7604], ["O", 0.1262, 0.5695, 0.8966], ["Zn", 0.0915, 0.5761, 0.7064], ["Zn", 0.6909, 0.3646, 0.9285], ["Zn", 0.2586, 0.5998, 0.7787], ["O", 0.5003, 0.3712, 0.8167], ["O", 0.0355, 0.0047, 0.7845], ["O", 0.3969, 0.261, 0.5467]]}, "definitions": "The barrier for holes is the channel's valence edge less the insulator's, and that for electrons is the insulator's conduction edge less the channel's. By our own rule, the glass's valence edge passes over one filled level for every 20 anions, which in oxides usually puts it 0.2 to 0.7 eV under the highest, and with nitrogen can put it further. Its conduction edge passes over up to as many empty levels that are spread over fewer than ten atoms.", "run_times": ["r²SCAN and HSE06 on the channel's crystal in our DFT code (8 atoms): 227 s on 16 vCPUs (AMD EPYC).", "melt, quench and vibrations of the glass with PET-MAD, 6 runs (121 atoms): 1,532 to 2,779 s each on 4 vCPUs (AMD EPYC, Intel Xeon).", "r²SCAN relaxation of the glass in our DFT code, 6 runs (121 atoms): 198 to 556 s each on 16 vCPUs (AMD EPYC, Intel Xeon).", "levels of the glass in our DFT code, once with HSE06 and twice with dielectric-dependent PBE0, 6 runs (121 atoms): 420 to 1,261 s each on 16 vCPUs (AMD EPYC, Intel Xeon).", "melt and quench of the insulator on the channel with PET-MAD, 10 runs (247 atoms): 689 to 1,807 s each on 16 vCPUs (AMD EPYC, Intel Xeon).", "r²SCAN relaxation of the stack in our DFT code, 10 runs (247 atoms): 240 to 1,325 s each on 16 vCPUs (AMD EPYC, Intel Xeon)."]}